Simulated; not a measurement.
{"series": "Ions by the loss of allyl from M(allyl)Cl3, in the gas", "what_changes": "the central atom, M", "about": "These values are gathered from the members' own records, and the series may have further members that aren't given here. A pair of members is compared in the methods that have both. The methods disagree on it if two put it in opposite orders, each by more than any stated margin, and it's otherwise too close to tell if one is within that margin. Signs are counted likewise. A percentage is null where the mean size is within the margin. Agreement between methods doesn't show that they're right.", "quantities": [{"quantity": "the threshold at 0 K of dissociative attachment, with the electron on what is lost, in eV", "methods_and_checks": ["A threshold is the least energy that an electron has to bring for the parts at rest, with no barrier or resonance calculated, and a negative one means that the step gives out energy. Single points in PySCF, in a triple-zeta basis with diffuse functions (quadruple zeta for CCSD(T)), on ωB97X-D3(BJ) structures, with a shared spin–orbit shift and, unless the value is vertical, zero-point energy. A member may never have been made. Each ion has the lowest form that any start reached. Other isomers weren't searched for, and may lie lower. Thresholds of attachment aren't checked against measurements."], "members": [{"member": "e⁻ + Ti(allyl)Cl3 → TiCl3 + allyl⁻", "note": "ωB97M-V is 0.41 eV from CCSD(T) for this value, so the main value is unsure.", "ωB97M-V": 1.15, "PBE0-D3(BJ)": 1.32, "r²SCAN-D4": 1.5, "B2GP-PLYP-D3(BJ)": 1.57, "CCSD(T)": 1.56}, {"member": "e⁻ + Zr(allyl)Cl3 → ZrCl3 + allyl⁻", "ωB97M-V": 2.24, "PBE0-D3(BJ)": 2.28, "r²SCAN-D4": 2.23, "B2GP-PLYP-D3(BJ)": 2.38, "CCSD(T)": 2.31}, {"member": "e⁻ + Si(allyl)Cl3 → SiCl3 + allyl⁻", "ωB97M-V": 2.88, "PBE0-D3(BJ)": 2.71, "r²SCAN-D4": 2.55, "B2GP-PLYP-D3(BJ)": 2.82, "CCSD(T)": 2.89}, {"member": "e⁻ + Ge(allyl)Cl3 → GeCl3 + allyl⁻", "ωB97M-V": 2.18, "PBE0-D3(BJ)": 2.14, "r²SCAN-D4": 1.99, "B2GP-PLYP-D3(BJ)": 2.28, "CCSD(T)": 2.33}, {"member": "e⁻ + Sn(allyl)Cl3 → SnCl3 + allyl⁻", "ωB97M-V": 1.75, "PBE0-D3(BJ)": 1.7, "r²SCAN-D4": 1.55, "B2GP-PLYP-D3(BJ)": 1.81, "CCSD(T)": 1.87}], "agreement": {"margin": 0.05, "all methods": {"on_each_member's_sign": {"agree": 5, "disagree": 0}, "on_each_pair's_order": {"agree": 8, "disagree": 0, "too_close_to_tell": 2}}, "PBE0-D3(BJ) against ωB97M-V": {"on_each_member's_sign": {"agree": 5, "disagree": 0}, "on_each_pair's_order": {"agree": 10, "disagree": 0}, "mean_difference": -0.01, "mean_absolute_difference_as_percent_of_the_mean_size": 4.6, "mean_absolute_difference_in_changes_between_members_as_percent_of_their_mean_size": 19.5}, "r²SCAN-D4 against ωB97M-V": {"on_each_member's_sign": {"agree": 5, "disagree": 0}, "on_each_pair's_order": {"agree": 9, "disagree": 0, "too_close_to_tell": 1}, "mean_difference": -0.076, "mean_absolute_difference_as_percent_of_the_mean_size": 10.6, "mean_absolute_difference_in_changes_between_members_as_percent_of_their_mean_size": 39.2}, "B2GP-PLYP-D3(BJ) against ωB97M-V": {"on_each_member's_sign": {"agree": 5, "disagree": 0}, "on_each_pair's_order": {"agree": 10, "disagree": 0}, "mean_difference": 0.132, "mean_absolute_difference_as_percent_of_the_mean_size": 7.6, "mean_absolute_difference_in_changes_between_members_as_percent_of_their_mean_size": 26.3}, "CCSD(T) against ωB97M-V": {"on_each_member's_sign": {"agree": 5, "disagree": 0}, "on_each_pair's_order": {"agree": 9, "disagree": 0, "too_close_to_tell": 1}, "mean_difference": 0.152, "mean_absolute_difference_as_percent_of_the_mean_size": 7.5, "mean_absolute_difference_in_changes_between_members_as_percent_of_their_mean_size": 22.3}}}, {"quantity": "the threshold at 0 K of dissociative ionisation, in eV", "methods_and_checks": ["A threshold is the least energy that an electron has to bring for the parts at rest, with no barrier or resonance calculated, and a negative one means that the step gives out energy. Single points in PySCF, in a triple-zeta basis with diffuse functions (quadruple zeta for CCSD(T)), on ωB97X-D3(BJ) structures, with a shared spin–orbit shift and, unless the value is vertical, zero-point energy. A member may never have been made. Each ion has the lowest form that any start reached. Other isomers weren't searched for, and may lie lower. The check that follows covers only the members that are marked as within it. On 16 measured thresholds of dissociative ionisation (of halomethanes, three hydrides and three carbonyls), ωB97M-V is off by a mean of 0.25 eV (2.1%), which passes the limit of 3% that was set beforehand, as do its trends."], "members": [{"member": "e⁻ + Ti(allyl)Cl3 → TiCl3⁺ + allyl + 2 e⁻", "ωB97M-V": 10.81, "PBE0-D3(BJ)": 10.7, "r²SCAN-D4": 10.51, "B2GP-PLYP-D3(BJ)": 10.79, "CCSD(T)": 10.89}, {"member": "e⁻ + Zr(allyl)Cl3 → ZrCl3⁺ + allyl + 2 e⁻", "ωB97M-V": 10.62, "PBE0-D3(BJ)": 10.49, "r²SCAN-D4": 10.34, "B2GP-PLYP-D3(BJ)": 10.68, "CCSD(T)": 10.66}, {"member": "e⁻ + Si(allyl)Cl3 → SiCl3⁺ + allyl + 2 e⁻", "ωB97M-V": 11.12, "PBE0-D3(BJ)": 11.07, "r²SCAN-D4": 10.87, "B2GP-PLYP-D3(BJ)": 11.12, "CCSD(T)": 11.19}, {"member": "e⁻ + Ge(allyl)Cl3 → GeCl3⁺ + allyl + 2 e⁻", "ωB97M-V": 11.15, "PBE0-D3(BJ)": 11.07, "r²SCAN-D4": 10.92, "B2GP-PLYP-D3(BJ)": 11.2, "CCSD(T)": 11.24}, {"member": "e⁻ + Sn(allyl)Cl3 → SnCl3⁺ + allyl + 2 e⁻", "ωB97M-V": 10.91, "PBE0-D3(BJ)": 10.8, "r²SCAN-D4": 10.67, "B2GP-PLYP-D3(BJ)": 10.96, "CCSD(T)": 10.98}], "agreement": {"margin": 0.05, "all methods": {"on_each_member's_sign": {"agree": 5, "disagree": 0}, "on_each_pair's_order": {"agree": 9, "disagree": 0, "too_close_to_tell": 1}}, "PBE0-D3(BJ) against ωB97M-V": {"on_each_member's_sign": {"agree": 5, "disagree": 0}, "on_each_pair's_order": {"agree": 9, "disagree": 0, "too_close_to_tell": 1}, "mean_difference": -0.096, "mean_absolute_difference_as_percent_of_the_mean_size": 0.9, "mean_absolute_difference_in_changes_between_members_as_percent_of_their_mean_size": 13.9}, "r²SCAN-D4 against ωB97M-V": {"on_each_member's_sign": {"agree": 5, "disagree": 0}, "on_each_pair's_order": {"agree": 9, "disagree": 0, "too_close_to_tell": 1}, "mean_difference": -0.26, "mean_absolute_difference_as_percent_of_the_mean_size": 2.4, "mean_absolute_difference_in_changes_between_members_as_percent_of_their_mean_size": 13.1}, "B2GP-PLYP-D3(BJ) against ωB97M-V": {"on_each_member's_sign": {"agree": 5, "disagree": 0}, "on_each_pair's_order": {"agree": 9, "disagree": 0, "too_close_to_tell": 1}, "mean_difference": 0.028, "mean_absolute_difference_as_percent_of_the_mean_size": 0.3, "mean_absolute_difference_in_changes_between_members_as_percent_of_their_mean_size": 15.3}, "CCSD(T) against ωB97M-V": {"on_each_member's_sign": {"agree": 5, "disagree": 0}, "on_each_pair's_order": {"agree": 9, "disagree": 0, "too_close_to_tell": 1}, "mean_difference": 0.07, "mean_absolute_difference_as_percent_of_the_mean_size": 0.6, "mean_absolute_difference_in_changes_between_members_as_percent_of_their_mean_size": 8.0}}}, {"quantity": "the threshold at 0 K of dissociative attachment, with the electron on what remains, in eV", "methods_and_checks": ["A threshold is the least energy that an electron has to bring for the parts at rest, with no barrier or resonance calculated, and a negative one means that the step gives out energy. Single points in PySCF, in a triple-zeta basis with diffuse functions (quadruple zeta for CCSD(T)), on ωB97X-D3(BJ) structures, with a shared spin–orbit shift and, unless the value is vertical, zero-point energy. A member may never have been made. Each ion has the lowest form that any start reached. Other isomers weren't searched for, and may lie lower. Thresholds of attachment aren't checked against measurements."], "members": [{"member": "e⁻ + Ti(allyl)Cl3 → TiCl3⁻ + allyl", "note": "ωB97M-V is 0.62 eV from CCSD(T) for this value, so the main value is unsure. CCSD(T) is unsure, since its triples move it by 0.97 eV for this value.", "ωB97M-V": -0.54, "PBE0-D3(BJ)": -0.32, "r²SCAN-D4": 0.0, "B2GP-PLYP-D3(BJ)": 0.03, "CCSD(T)": 0.07}, {"member": "e⁻ + Zr(allyl)Cl3 → ZrCl3⁻ + allyl", "note": "The methods disagree on the spin of ZrCl3⁻: the triplet is lower in PBE0-D3(BJ), by up to 0.02 eV. The relaxed ZrCl3⁻ is taken as the singlet in every method. In the reference determinant of B2GP-PLYP-D3(BJ), ZrCl3⁻ is a mixture of spins (⟨S²⟩ is 0.62, against 0.00 for a pure singlet), which makes B2GP-PLYP-D3(BJ) less sure.", "ωB97M-V": 1.31, "PBE0-D3(BJ)": 1.39, "r²SCAN-D4": 1.29, "B2GP-PLYP-D3(BJ)": 1.55, "CCSD(T)": 1.33}, {"member": "e⁻ + Si(allyl)Cl3 → SiCl3⁻ + allyl", "ωB97M-V": 0.34, "PBE0-D3(BJ)": 0.32, "r²SCAN-D4": 0.2, "B2GP-PLYP-D3(BJ)": 0.44, "CCSD(T)": 0.45}, {"member": "e⁻ + Ge(allyl)Cl3 → GeCl3⁻ + allyl", "ωB97M-V": -1.21, "PBE0-D3(BJ)": -1.2, "r²SCAN-D4": -1.39, "B2GP-PLYP-D3(BJ)": -1.06, "CCSD(T)": -1.04}, {"member": "e⁻ + Sn(allyl)Cl3 → SnCl3⁻ + allyl", "ωB97M-V": -1.86, "PBE0-D3(BJ)": -1.88, "r²SCAN-D4": -2.09, "B2GP-PLYP-D3(BJ)": -1.85, "CCSD(T)": -1.79}], "agreement": {"margin": 0.05, "all methods": {"on_each_member's_sign": {"agree": 4, "disagree": 1}, "on_each_pair's_order": {"agree": 10, "disagree": 0}}, "PBE0-D3(BJ) against ωB97M-V": {"on_each_member's_sign": {"agree": 5, "disagree": 0}, "on_each_pair's_order": {"agree": 10, "disagree": 0}, "mean_difference": 0.054, "mean_absolute_difference_as_percent_of_the_mean_size": 6.7, "mean_absolute_difference_in_changes_between_members_as_percent_of_their_mean_size": 7.4}, "r²SCAN-D4 against ωB97M-V": {"on_each_member's_sign": {"agree": 4, "disagree": 0, "too_close_to_tell": 1}, "on_each_pair's_order": {"agree": 10, "disagree": 0}, "mean_difference": -0.006, "mean_absolute_difference_as_percent_of_the_mean_size": 21.1, "mean_absolute_difference_in_changes_between_members_as_percent_of_their_mean_size": 21.5}, "B2GP-PLYP-D3(BJ) against ωB97M-V": {"on_each_member's_sign": {"agree": 4, "disagree": 0, "too_close_to_tell": 1}, "on_each_pair's_order": {"agree": 10, "disagree": 0}, "mean_difference": 0.214, "mean_absolute_difference_as_percent_of_the_mean_size": 20.3, "mean_absolute_difference_in_changes_between_members_as_percent_of_their_mean_size": 16.0}, "CCSD(T) against ωB97M-V": {"on_each_member's_sign": {"agree": 4, "disagree": 1}, "on_each_pair's_order": {"agree": 10, "disagree": 0}, "mean_difference": 0.196, "mean_absolute_difference_as_percent_of_the_mean_size": 18.6, "mean_absolute_difference_in_changes_between_members_as_percent_of_their_mean_size": 16.2}}}]}